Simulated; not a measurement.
{"formula": "V2W5", "space_group": "C2/m", "property": "surface energy and work function", "of": {"face": "(4 0 1)", "termination": "V2W5, with V2W5 at 2.20 Å beneath it as cut"}, "method": {"name": "r²SCAN on a slab", "program": "dft", "known_error": "In our r²SCAN tests, work functions were 0.2 eV too low on average and up to 0.7 (37 faces of 16 crystals), and five elements' mean surface energies within 21% of measurement; compounds' are untested."}, "notes": ["The surface stress is rough: in our test on one face of a metal, it went from 0.8 to 1.9 N/m with the mesh and the thickness.", "The cut breaks 29.2 V–W (2.68 to 3.14 Å), 27.1 W–W (2.70 to 3.12 Å) and 2.1 V–V (3.10 Å) bonds per nm², for the two new faces together.", "The slab is bare and stoichiometric. A learned potential (PET-OMat) chose its cut and starting positions, from which r²SCAN relaxed it. A reconstruction may have been missed, and no other thickness was tried.", "The values leave out spin–orbit coupling."], "structure": {"cell": {"a": 9.845, "b": 3.115, "c": 6.96, "beta": 98.12}, "sites": [["V", "4i", 0.4292, 0, 0.2866], ["W", "2a", 0, 0, 0], ["W", "4i", 0.1412, 0, 0.4306], ["W", "4i", 0.2851, 0, 0.8559]], "relaxed_in": "r²SCAN", "starting_structure": "a calculated one from the Alexandria database", "slab": {"atoms": 35, "thickness_A": 11.0, "surface_cell": {"a": 3.12, "b": 15.49, "gamma": 95.8}}}, "values": {"surface_energy_J_per_m2": 3.42, "work_function_eV": 4.85, "tensile_surface_stress_averaged_over_directions_N_per_m": 4.5, "outer_atoms_move_out_from_slab_middle_A": {"W": -0.05, "V": -0.08}}, "ground_state": {"method": "r²SCAN", "program": "dft", "energy_above_hull_meV_per_atom": 3, "magnetic_order": "none"}, "run_times": {"this_property": ["The learned potential PET-OMat, first guess at the structure, which DFT may not use (7 atoms): 7 s on 4 vCPUs (AMD EPYC).", "The learned potential PET-OMat, screening and relaxations of candidate slabs, 3 runs (at most 112 atoms): from 18 s (1 face) to 3.4 min (20 faces) on 16 vCPUs, summing to 4.0 min.", "r²SCAN relaxation in a fixed cell, 3 runs (35 atoms, cell with vacuum, 5 steps): from 51 s (30 k-points) to 1.8 min (36 k-points) on 16 vCPUs (Intel Xeon), summing to 3.5 min.", "r²SCAN single point, 6 runs: from 36 s (7 atoms, 1,920 k-points) to 1.9 min (35 atoms, 72 k-points, cell with vacuum) on 16 vCPUs (Intel Xeon), summing to 6.5 min.", "Together these used 3.8 vCPU-hours.", "These runs were for 3 cuts of its faces together."]}}